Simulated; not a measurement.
{"formula": "Ba2MgZnSb4", "space_group": "I-4m2", "property": "Mössbauer parameters", "of": {"nucleus": "121Sb"}, "method": {"name": "r²SCAN+rVV10", "program": "dft", "known_error": "In our tests its isomer shifts missed 16 measured ones by 0.5 mm/s on average, and its quadrupole couplings missed 83 measured ones of various elements, three of them Sb's, by 10% in the median."}, "notes": ["The parameters are for atoms at rest. Velocities are for the γ ray of 37.13 keV. The coupling is eQVzz, for the ground level's tabulated quadrupole moment Q of −543 mb (Stone, IAEA, INDC(NDS)-0833, 2021). A site's number counts its element's sites in the structure's order.", "The isomer shift is against InSb, from the density at the nucleus by a straight line that is fitted to the measured shifts of 16 sites. In our tests that line put InSb itself at +0.47 mm/s, and not at zero. How well it ranks similar crystals hasn't been tested.", "Spin–orbit coupling is left out, which can move the gradients at and beside Sb. In our tests it moved some heavy elements' by next to nothing, and Bi's in Bi₂Se₃ by over half."], "structure": {"cell": {"a": 4.476, "c": 24.607}, "sites": [["Ba", "4e", 0, 0, 0.1125], ["Mg", "2c", 0, 0.5, 0.25], ["Zn", "2d", 0, 0.5, 0.75], ["Sb", "4e", 0, 0, 0.319], ["Sb", "4f", 0, 0.5, 0.5003]], "relaxed_in": "r²SCAN+rVV10", "starting_structure": "a calculated one from the Open Quantum Materials Database"}, "values": {"sites": {"Sb1": {"isomer_shift_mm_per_s": 0.91, "quadrupole_coupling_mm_per_s": 5.84, "Vzz_1e21_V_per_m2": -13.3, "asymmetry": 0.66, "Vzz_axis": "at right angles to c"}, "Sb2": {"isomer_shift_mm_per_s": -1.35, "quadrupole_coupling_mm_per_s": 23.45, "Vzz_1e21_V_per_m2": -53.5, "asymmetry": 0.19, "Vzz_axis": "along c"}}, "mean_isomer_shift_mm_per_s": -0.22}, "ground_state": {"method": "r²SCAN+rVV10", "program": "dft", "energy_above_hull_meV_per_atom": 4, "magnetic_order": "none"}, "notes_on_the_results": {"notes": ["By Löwdin's projections, Sb1's valence shell holds 1.66 s and 4.43 p electrons, of which the p orbital along the axis of Vzz holds 1.53 electrons, and the two across it 1.45 each on average; Sb2's valence shell holds 1.67 s and 3.40 p electrons, of which the p orbital along the axis of Vzz holds 1.48 electrons, and the two across it 0.96 each on average. These counts move charge from anions to cations, so they compare only between sites with like neighbours, and to about 0.03 electron. In our tests such counts followed large changes of a gradient, but not always those of about 10%. In a few test crystals an s electron was worth about −19 mm/s of shift, and a p electron +1.", "The remaining notes are on the crystal's structure and ground state.", "Spin–orbit coupling takes the ground state's density of states at the Fermi level from 0.12 to 0.01 per eV per atom."]}, "run_times": {"this_property": ["r²SCAN+rVV10 single point with electric field gradients, 2 runs (8 atoms): 16 s (800 k-points) and 25 s (1,600 k-points) on 16 vCPUs (AMD EPYC).", "r²SCAN+rVV10 single point (8 atoms, 400 k-points): 40 s on 4 vCPUs (AMD EPYC).", "Together these used 14 vCPU-minutes."]}}